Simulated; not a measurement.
{"material": "Rh₂Si on InAlAs₂(001)", "family": "semiconductors under one contact", "design": {"semiconductor": "InAlAs2", "face": "(001)", "contact": "Rh2Si"}, "name": "Rh₂Si on InAlAs₂(001)", "semiconductor": "InAlAs2", "semiconductor_face": "(001)", "contact": "Rh2Si", "contact_structure": "Co₂Si type", "contact_space_group": "Pnma", "spin": "none, so any magnetic order is left out", "terminating_element": null, "segregated_element": null, "method": "Periodic cells of alternating semiconductor and contact, each with two interfaces and its own orientation of the contact, which takes the strain. The learned potential PET-MAD chose each cell's endings and arrangement. Our DFT code then relaxed all but the semiconductor's middle in r²SCAN (PAW, 480 eV). A barrier joins r²SCAN's Fermi level to the bulk's HSE06 band edges through the electrostatic potential in that middle, with spin–orbit coupling in the valence edge. It and the interface energy are means of the cell's two interfaces. The interface energy is against the bulk semiconductor and the strained contact, whose strain energy is the learned potential's, at the chemical potentials given, which are in the middle of any range that is left free, and against the pure element for any added atoms. That with no reservoir has each cell at the potentials that favour it least, of those that the two crystals allow with the difference between the two mixed elements held as given. A relaxation has settled once its forces are under 0.12 eV/Å and the next step promises under 0.03 eV, or once they are under 0.35 eV/Å and two steps have gained under 0.03 eV.", "check_against_measurements": {"summary": "The calculated electron barriers were compared with 84 published values, for cleanly laid metals and a few silicides on 16 semiconductors, and their difference between two semiconductors under one contact was 0.42 eV off (root mean square), or 0.38 eV without two partly finished cases. Diamond, SiC, GaN and ZnO were then set aside, as their barriers had been 0.6 to 1.2 eV off in separate checks of changing the contact, and on the other eleven it was 0.30 eV off, against 0.58 eV for predicting none, with barriers that were 0.16 eV too low on average, and nearly 0.4 eV on ZnS, ZnTe and CdTe. The difference between two contacts on one III–V crystal was worse than predicting none, and so was that between two nitrides or other such compounds on Si or Ge. On Ge, counting a later comparison, six of the seven contacts that were calculated under 0.35 eV measure 0.49 to 0.60. The ordered alloys, InAs, GaSb, AlSb, AlP, BP, BAs, BeTe, CdSe, the polar faces of CdS, compound contacts on any of these but Si and Ge, hole barriers, interface energies and the effect of changing the face are unchecked.", "properties": {"electron barrier": {"bar": "missed, with an error in a change of 0.42 eV, against a bar of 0.40 and 1.50 for predicting no change, once two partly finished cases are counted", "least_change_taken_as_resolved": "0.45 eV"}}, "failed": {"a barrier's change between two contacts on one III–V crystal": "an error in a change of 0.22 eV, against a bar of 0.40 and 0.17 for predicting no change", "a barrier's change between two nitrides or other such compounds on Si or Ge": "an error in a change of 0.36 eV, against a bar of 0.40 and 0.26 for predicting no change"}}, "notes": ["with one cell, the barrier is that of the arrangement found, and another search could give a different one", "arsenic's chemical potential is against its layers as r²SCAN relaxed them, which lie much further apart than in grey arsenic", "every interface is clean and at 0 K; the search lets the outer 3 to 4 Å of each crystal mix, which for a reactive metal can take up most or all of the contact, as that may be only 11 Å thick", "the search is short and can miss the lowest arrangement, and the barriers have no image lowering or band bending", "the k-mesh is shifted to leave out the zone's centre, so states at a band's very edge aren't sampled; a negative barrier means that the Fermi level lies in the band, and its size is rough", "VASP supplied the band edges' small steps from the k-mesh to the true extrema, and the spin–orbit shift", "the two mixed elements' chemical potentials differ as the energies of formation of InAs and AlAs do, or as nearly as the contact allows", "InAlAs₂ is an ordered crystal, which stands for the alloy with equal parts"], "caution": "Some of these results are doubtful; see the notes after them.", "electron_barrier_eV": 0.61, "hole_barrier_eV": 0.75, "hse06_band_gap_eV": 1.36, "interface_energy_J_per_m2": 1.06, "interface_energy_with_no_reservoir_J_per_m2": 1.26, "values_are": "means over the cells", "cells_without_a_result": 0, "barrier_standard_error_eV": 0.14, "barrier_standard_error_is": "from the 0.14 eV by which such a contact's cells usually scatter", "chemical_potentials_against_the_elements_eV": {"In": -0.37, "Al": -0.85, "As": -0.37, "Rh": -0.56, "Si": -1.12}, "cells": [{"contact_face": "(001)", "contact_strains_percent": [2.2, -5.2], "area_angstrom2": 103.6, "formula": "Al24As52In24Rh92Si45", "electron_barrier_eV": 0.61, "hole_barrier_eV": 0.75, "interface_energy_J_per_m2": 1.06, "rough_electron_barriers_at_the_semiconductors_upper_and_lower_faces_from_the_field_in_its_middle_eV": [0.55, 0.68], "k_mesh": [4, 2, 1], "largest_force_eV_per_angstrom": 0.051, "relaxation_settled": true, "thickest_mixed_layer_angstrom": 1.4, "contact_atoms": 137, "contact_atoms_over_3.6_angstrom_from_the_semiconductors": 92, "structure_from_the_learned_potential": {"lattice_angstrom": [[4.156, 8.311, 0.0], [-8.311, 8.311, 0.0], [0.119, 2.144, 41.66]], "species": ["Rh", "Rh", "Rh", "Rh", "Rh", "Si", "Si", "Si", "Si", "Si", "Rh", "Rh", "Rh", "Rh", "Rh", "Rh", "Rh", "Rh", "Si", "Rh", "Si", "Si", "Si", "Si", "Rh", "Rh", "Rh", "Rh", "As", "Rh", "Rh", "Rh", "As", "As", "As", "As", "As", "In", "In", "In", "In", "In", "In", "As", "As", "As", "As", "As", "As", "Al", "Al", "Al", "Al", "Al", "Al", "As", "As", "As", "As", "As", "As", "In", "In", "In", "In", "In", "In", "As", "As", "As", "As", "As", "As", "Al", "Al", "Al", "Al", "Al", "Al", "As", "As", "As", "As", "As", "As", "In", "In", "In", "In", "In", "In", "As", "As", "As", "As", "As", "As", "Al", "Al", "Al", "Al", "Al", "Al", "As", "As", "As", "As", "As", "As", "In", "In", "In", "In", "In", "In", "As", "As", "As", "As", "As", "As", "Al", "Al", "Al", "Al", "Rh", "As", "Rh", "Al", "Rh", "Rh", "Rh", "As", "Al", "As", "As", "Rh", "Si", "Si", "Rh", "Si", "Rh", "Rh", "Si", "Si", "Rh", "Rh", "Rh", "Rh", "Rh", "Rh", "Rh", "Si", "Si", "Si", "Si", "Si", "Rh", "Rh", "Rh", "Rh", "Rh", "Rh", "Rh", "Rh", "Rh", "Rh", "Si", "Si", "Si", "Si", "Si", "Rh", "Rh", "Rh", "Rh", "Rh", "Rh", "Rh", "Rh", "Rh", "Rh", "Si", "Si", "Si", "Si", "Si", "Rh", "Rh", "Rh", "Rh", "Rh", "Rh", "Rh", "Rh", "Rh", "Rh", "Si", "Si", "Si", "Si", "Si", "Rh", "Rh", "Rh", "Rh", "Rh", "Rh", "Rh", "Rh", "Rh", "Rh", "Si", "Si", "Si", "Si", "Si", "Rh", "Rh", "Rh", "Rh", "Rh", "Rh", "Rh", "Rh", "Rh", "Rh", "Si", "Si", "Si", "Si", "Si", "Rh", "Rh", "Rh", "Rh", "Rh"], "cartesian_positions_angstrom": [[-2.589, 14.156, -16.226], [-0.084, 9.344, -16.192], [-3.372, 7.399, -16.174], [-6.064, 12.657, -16.137], [-1.095, 2.722, -16.093], [-2.335, 5.268, -15.878], [0.062, 0.596, -15.784], [-1.532, 12.007, -15.711], [0.929, 7.083, -15.712], [-4.951, 10.541, -15.747], [-5.858, 8.345, -15.297], [-2.569, 9.913, -15.26], [3.232, 6.726, -15.208], [-0.241, 5.067, -14.832], [-3.472, 3.511, -14.628], [-3.765, 12.472, -14.422], [-1.294, 7.608, -14.332], [1.819, 9.071, -14.242], [-2.883, 14.748, -14.043], [1.194, 2.778, -13.979], [-3.609, 7.982, -13.964], [2.297, 4.897, -13.874], [-0.455, 9.741, -13.867], [-1.164, 2.741, -13.762], [-8.047, 8.52, -13.422], [-4.542, 10.054, -13.4], [1.061, 6.643, -12.883], [-1.66, 11.462, -12.939], [-4.273, 4.984, -12.762], [-5.416, 7.252, -12.706], [-1.933, 4.394, -12.267], [-4.504, 14.322, -12.352], [-1.228, 6.859, -12.157], [-6.391, 9.5, -12.067], [2.497, 8.398, -11.976], [-3.881, 11.974, -12.038], [0.506, 4.259, -12.11], [-2.0, 2.399, -10.39], [-2.281, 14.735, -10.426], [-1.804, 10.648, -10.444], [1.996, 5.951, -10.236], [-2.206, 5.684, -9.93], [-6.224, 11.02, -9.906], [0.106, 10.383, -8.673], [-4.195, 14.557, -8.606], [-3.944, 10.412, -8.71], [-4.371, 6.201, -8.629], [-0.075, 2.12, -8.551], [-0.018, 6.191, -8.549], [-0.031, 12.446, -7.256], [-4.15, 8.335, -7.318], [-4.09, 12.444, -7.273], [-0.013, 0.02, -7.249], [0.001, 4.146, -7.163], [-0.004, 8.319, -7.277], [-2.066, 12.461, -5.882], [-6.223, 8.321, -5.932], [-6.182, 12.457, -5.91], [2.064, 8.313, -5.908], [-2.111, 4.164, -5.89], [-2.084, 8.311, -5.935], [-2.078, 10.389, -4.298], [-6.233, 6.233, -4.298], [-6.233, 10.389, -4.298], [2.078, 6.233, -4.298], [2.078, 10.389, -4.298], [-2.078, 6.233, -4.298], [0.0, 10.389, -2.695], [-4.156, 6.233, -2.695], [-4.156, 10.389, -2.695], [-4.156, 14.545, -2.695], [0.0, 2.078, -2.695], [0.0, 6.233, -2.695], [0.0, 12.467, -1.348], [-4.156, 8.311, -1.348], [-4.156, 12.467, -1.348], [0.0, 0.0, -1.348], [0.0, 4.156, -1.348], [0.0, 8.311, -1.348], [-2.078, 12.467, 0.0], [-6.233, 8.311, 0.0], [-6.233, 12.467, 0.0], [2.078, 8.311, 0.0], [-2.078, 4.156, 0.0], [-2.078, 8.311, 0.0], [-2.078, 10.389, 1.603], [-6.233, 6.233, 1.603], [-6.233, 10.389, 1.603], [2.078, 6.233, 1.603], [2.078, 10.389, 1.603], [-2.078, 6.233, 1.603], [0.0, 10.389, 3.206], [-4.156, 6.233, 3.206], [-4.156, 10.389, 3.206], [-4.156, 14.545, 3.206], [0.0, 2.078, 3.206], [0.0, 6.233, 3.206], [0.0, 12.467, 4.554], [-4.156, 8.311, 4.554], [-4.156, 12.467, 4.554], [0.0, 0.0, 4.554], [0.0, 4.156, 4.554], [0.0, 8.311, 4.554], [-2.082, 12.356, 5.904], [-6.204, 8.353, 5.879], [-6.226, 12.611, 5.849], [2.058, 8.354, 5.861], [-2.076, 4.192, 5.963], [-2.103, 8.239, 6.005], [-6.125, 10.526, 7.347], [-6.145, 6.2, 7.353], [2.081, 6.353, 7.513], [2.01, 10.383, 7.512], [-2.108, 10.333, 7.642], [-2.133, 6.168, 7.752], [0.086, 2.098, 8.843], [-4.017, 14.842, 9.0], [-0.033, 9.592, 9.091], [-4.383, 5.584, 9.258], [-4.288, 10.647, 9.169], [0.412, 6.122, 9.604], [-7.136, 8.627, 10.14], [0.476, 11.769, 10.124], [-4.525, 12.875, 10.349], [-0.341, 3.806, 10.501], [-2.032, 5.767, 10.527], [-2.535, 8.338, 10.755], [-4.935, 9.124, 11.127], [-4.338, 6.623, 11.523], [-0.775, 9.977, 11.522], [1.625, 5.101, 11.555], [-4.209, 15.324, 11.526], [-2.256, 12.185, 11.589], [0.105, 7.447, 11.648], [3.214, 9.317, 11.798], [-5.967, 11.129, 11.88], [-2.276, 3.069, 12.011], [-6.416, 7.788, 12.759], [-1.04, 5.004, 12.784], [-4.354, 12.757, 12.887], [-3.345, 9.428, 12.949], [0.259, 2.881, 13.009], [-2.092, 7.305, 13.018], [2.448, 6.679, 13.144], [-0.14, 11.583, 13.152], [-1.472, 13.816, 13.25], [1.242, 8.959, 13.253], [-5.506, 9.853, 13.892], [-2.261, 11.213, 13.964], [3.909, 8.312, 13.997], [0.361, 6.374, 14.079], [-2.934, 4.809, 14.189], [-4.029, 6.794, 14.644], [-1.435, 1.97, 14.71], [-6.46, 11.921, 14.761], [-0.666, 8.457, 14.696], [-3.154, 13.358, 14.879], [-6.291, 7.427, 15.179], [-3.051, 8.9, 15.195], [2.875, 5.732, 15.224], [0.275, 10.674, 15.265], [-0.527, 4.107, 15.296], [-4.289, 11.512, 16.054], [1.648, 8.193, 15.94], [-0.994, 13.108, 16.033], [0.794, 1.624, 16.019], [-1.75, 6.534, 15.998], [-5.246, 9.336, 16.564], [0.544, 6.162, 16.665], [-1.952, 10.997, 16.636], [3.907, 7.819, 16.636], [-2.786, 4.407, 16.644], [1.6, 4.042, 17.08], [-0.837, 8.888, 17.026], [-3.402, 13.974, 17.094], [-1.685, 2.289, 17.048], [-4.211, 7.185, 17.031], [-3.331, 9.614, 17.966], [2.47, 6.477, 18.028], [-0.002, 11.329, 18.021], [-6.644, 8.048, 18.004], [-0.86, 4.753, 18.023], [-4.788, 12.619, 18.42], [1.091, 9.199, 18.356], [-5.617, 5.886, 18.404], [0.246, 2.628, 18.391], [-2.264, 7.507, 18.348], [-5.747, 10.435, 18.911], [0.03, 7.124, 19.0], [-2.48, 12.035, 18.918], [3.404, 8.817, 18.991], [-3.31, 5.416, 18.968], [1.302, 4.676, 19.851], [-1.236, 9.591, 19.823], [-3.704, 14.622, 19.873], [-2.031, 2.976, 19.833], [-4.558, 7.923, 19.847], [-3.548, 10.06, 20.365], [2.331, 6.784, 20.447], [-0.222, 11.684, 20.413], [-6.834, 8.455, 20.401], [-1.011, 5.074, 20.437], [-4.586, 12.178, 20.776], [1.256, 8.891, 20.754], [-5.434, 5.475, 20.758], [0.448, 2.27, 20.772], [-2.098, 7.183, 20.745], [-5.442, 9.791, 21.79], [0.366, 6.508, 21.764], [-2.179, 11.392, 21.791], [3.716, 8.198, 21.796], [-2.993, 4.796, 21.742], [1.826, 3.599, 22.199], [-0.716, 8.612, 22.085], [-3.2, 13.528, 22.144], [-1.507, 1.978, 22.123], [-4.057, 6.903, 22.103], [-3.02, 8.984, 22.73], [2.823, 5.753, 22.69], [0.309, 10.695, 22.697], [-6.319, 7.361, 22.691], [-0.517, 4.094, 22.702], [-4.304, 11.526, 23.689], [1.59, 8.253, 23.537], [-0.988, 13.156, 23.535], [0.782, 1.638, 23.648], [-1.763, 6.569, 23.485], [-5.196, 9.321, 24.144], [0.483, 6.181, 24.164], [-1.936, 11.009, 24.158], [3.868, 7.792, 24.167], [-2.77, 4.458, 24.073], [1.541, 4.099, 24.56], [-0.801, 8.905, 24.553], [-3.405, 13.957, 24.52], [-1.72, 2.334, 24.519], [-4.185, 7.129, 24.578]]}, "structure_relaxed_in_r2scan": {"lattice_angstrom": [[4.156, 8.311, 0.0], [-8.311, 8.311, 0.0], [0.088, 2.115, 41.675]], "species": ["Rh", "Rh", "Rh", "Rh", "Rh", "Si", "Si", "Si", "Si", "Si", "Rh", "Rh", "Rh", "Rh", "Rh", "Rh", "Rh", "Rh", "Si", "Rh", "Si", "Si", "Si", "Si", "Rh", "Rh", "Rh", "Rh", "As", "Rh", "Rh", "Rh", "As", "As", "As", "As", "As", "In", "In", "In", "In", "In", "In", "As", "As", "As", "As", "As", "As", "Al", "Al", "Al", "Al", "Al", "Al", "As", "As", "As", "As", "As", "As", "In", "In", "In", "In", "In", "In", "As", "As", "As", "As", "As", "As", "Al", "Al", "Al", "Al", "Al", "Al", "As", "As", "As", "As", "As", "As", "In", "In", "In", "In", "In", "In", "As", "As", "As", "As", "As", "As", "Al", "Al", "Al", "Al", "Al", "Al", "As", "As", "As", "As", "As", "As", "In", "In", "In", "In", "In", "In", "As", "As", "As", "As", "As", "As", "Al", "Al", "Al", "Al", "Rh", "As", "Rh", "Al", "Rh", "Rh", "Rh", "As", "Al", "As", "As", "Rh", "Si", "Si", "Rh", "Si", "Rh", "Rh", "Si", "Si", "Rh", "Rh", "Rh", "Rh", "Rh", "Rh", "Rh", "Si", "Si", "Si", "Si", "Si", "Rh", "Rh", "Rh", "Rh", "Rh", "Rh", "Rh", "Rh", "Rh", "Rh", "Si", "Si", "Si", "Si", "Si", "Rh", "Rh", "Rh", "Rh", "Rh", "Rh", "Rh", "Rh", "Rh", "Rh", "Si", "Si", "Si", "Si", "Si", "Rh", "Rh", "Rh", "Rh", "Rh", "Rh", "Rh", "Rh", "Rh", "Rh", "Si", "Si", "Si", "Si", "Si", "Rh", "Rh", "Rh", "Rh", "Rh", "Rh", "Rh", "Rh", "Rh", "Rh", "Si", "Si", "Si", "Si", "Si", "Rh", "Rh", "Rh", "Rh", "Rh", "Rh", "Rh", "Rh", "Rh", "Rh", "Si", "Si", "Si", "Si", "Si", "Rh", "Rh", "Rh", "Rh", "Rh"], "cartesian_positions_angstrom": [[-2.617, 14.229, -16.203], [-0.055, 9.362, -16.156], [-3.365, 7.489, -16.152], [-6.031, 12.624, -16.101], [-1.071, 2.696, -16.081], [-2.325, 5.328, -15.837], [0.084, 0.572, -15.745], [-1.525, 12.072, -15.696], [0.92, 7.128, -15.661], [-4.918, 10.527, -15.72], [-5.835, 8.365, -15.229], [-2.531, 9.952, -15.212], [3.202, 6.706, -15.129], [-0.198, 5.041, -14.852], [-3.434, 3.525, -14.646], [-3.742, 12.5, -14.388], [-1.315, 7.583, -14.248], [1.889, 9.103, -14.206], [-2.847, 14.74, -13.986], [1.144, 2.782, -13.891], [-3.601, 8.058, -13.925], [2.277, 4.88, -13.84], [-0.406, 9.717, -13.857], [-1.2, 2.846, -13.754], [-8.004, 8.502, -13.396], [-4.535, 10.118, -13.36], [1.025, 6.695, -12.846], [-1.632, 11.476, -13.008], [-4.256, 4.972, -12.748], [-5.377, 7.252, -12.665], [-1.882, 4.536, -12.303], [-4.565, 14.348, -12.364], [-1.187, 7.335, -11.927], [-6.368, 9.506, -12.026], [2.523, 8.413, -11.949], [-3.783, 12.006, -11.965], [0.53, 4.304, -12.02], [-2.05, 2.498, -10.46], [-2.301, 14.657, -10.426], [-1.749, 10.132, -10.679], [2.001, 6.016, -10.211], [-2.214, 5.79, -9.967], [-6.258, 10.834, -9.78], [0.063, 10.376, -8.723], [-4.198, 14.533, -8.571], [-3.9, 10.373, -8.73], [-4.374, 6.197, -8.617], [-0.173, 2.126, -8.526], [-0.031, 6.184, -8.526], [-0.047, 12.424, -7.285], [-4.158, 8.329, -7.307], [-4.084, 12.402, -7.278], [-0.033, 0.011, -7.233], [-0.015, 4.144, -7.139], [0.008, 8.338, -7.296], [-2.066, 12.458, -5.878], [-6.234, 8.319, -5.924], [-6.183, 12.451, -5.906], [2.052, 8.309, -5.892], [-2.133, 4.16, -5.884], [-2.078, 8.312, -5.931], [-2.078, 10.389, -4.298], [-6.233, 6.233, -4.298], [-6.233, 10.389, -4.298], [2.078, 6.233, -4.298], [2.078, 10.389, -4.298], [-2.078, 6.233, -4.298], [0.0, 10.389, -2.695], [-4.156, 6.233, -2.695], [-4.156, 10.389, -2.695], [-4.156, 14.545, -2.695], [0.0, 2.078, -2.695], [0.0, 6.233, -2.695], [0.0, 12.467, -1.348], [-4.156, 8.311, -1.348], [-4.156, 12.467, -1.348], [0.0, 0.0, -1.348], [0.0, 4.156, -1.348], [0.0, 8.311, -1.348], [-2.078, 12.467, 0.0], [-6.233, 8.311, 0.0], [-6.233, 12.467, 0.0], [2.078, 8.311, 0.0], [-2.078, 4.156, 0.0], [-2.078, 8.311, 0.0], [-2.078, 10.389, 1.603], [-6.233, 6.233, 1.603], [-6.233, 10.389, 1.603], [2.078, 6.233, 1.603], [2.078, 10.389, 1.603], [-2.078, 6.233, 1.603], [0.0, 10.389, 3.206], [-4.156, 6.233, 3.206], [-4.156, 10.389, 3.206], [-4.156, 14.545, 3.206], [0.0, 2.078, 3.206], [0.0, 6.233, 3.206], [0.0, 12.467, 4.554], [-4.156, 8.311, 4.554], [-4.156, 12.467, 4.554], [0.0, 0.0, 4.554], [0.0, 4.156, 4.554], [0.0, 8.311, 4.554], [-2.08, 12.367, 5.879], [-6.203, 8.375, 5.866], [-6.225, 12.643, 5.851], [2.066, 8.325, 5.843], [-2.073, 4.211, 5.963], [-2.101, 8.247, 5.998], [-6.121, 10.554, 7.339], [-6.136, 6.208, 7.313], [2.069, 6.367, 7.563], [2.083, 10.361, 7.454], [-2.123, 10.36, 7.617], [-2.143, 6.197, 7.768], [0.101, 2.132, 8.859], [-3.98, 14.922, 8.955], [0.01, 9.68, 8.975], [-4.393, 5.707, 9.25], [-4.267, 10.68, 9.159], [0.389, 6.21, 9.634], [-7.102, 8.668, 10.127], [0.531, 11.872, 10.005], [-4.503, 12.917, 10.253], [-0.309, 3.874, 10.479], [-2.031, 5.778, 10.54], [-2.487, 8.363, 10.831], [-4.896, 9.198, 11.119], [-4.322, 6.669, 11.53], [-0.726, 10.082, 11.356], [1.693, 5.101, 11.479], [-4.195, 15.372, 11.497], [-2.162, 12.231, 11.596], [0.075, 7.493, 11.696], [3.167, 9.295, 11.833], [-5.891, 11.177, 11.956], [-2.261, 3.067, 11.91], [-6.422, 7.781, 12.772], [-1.065, 4.963, 12.846], [-4.259, 12.85, 12.812], [-3.361, 9.429, 12.987], [0.253, 2.878, 12.941], [-2.15, 7.224, 13.096], [2.513, 6.548, 13.138], [-0.047, 11.349, 13.196], [-1.462, 13.867, 13.269], [1.182, 9.074, 13.299], [-5.556, 9.768, 13.935], [-2.231, 11.241, 13.939], [3.872, 8.251, 13.992], [0.396, 6.388, 14.039], [-3.0, 4.736, 14.191], [-4.031, 6.782, 14.671], [-1.423, 1.916, 14.752], [-6.514, 11.846, 14.78], [-0.687, 8.408, 14.728], [-3.161, 13.358, 14.868], [-6.325, 7.393, 15.223], [-3.049, 8.938, 15.212], [2.843, 5.644, 15.225], [0.218, 10.661, 15.364], [-0.556, 4.084, 15.252], [-4.297, 11.496, 16.01], [1.62, 8.181, 15.942], [-1.005, 13.122, 16.031], [0.747, 1.59, 16.016], [-1.765, 6.508, 15.988], [-5.259, 9.318, 16.552], [0.528, 6.108, 16.644], [-1.964, 10.983, 16.628], [3.888, 7.767, 16.643], [-2.785, 4.376, 16.63], [1.586, 3.969, 17.094], [-0.845, 8.854, 17.065], [-3.409, 13.93, 17.102], [-1.698, 2.267, 17.071], [-4.223, 7.182, 17.037], [-3.367, 9.651, 17.99], [2.446, 6.437, 18.02], [-0.038, 11.345, 18.046], [-6.661, 8.056, 18.02], [-0.877, 4.74, 18.042], [-4.803, 12.564, 18.421], [1.067, 9.201, 18.395], [-5.63, 5.88, 18.416], [0.216, 2.594, 18.418], [-2.292, 7.509, 18.374], [-5.781, 10.417, 19.0], [0.018, 7.102, 19.034], [-2.492, 12.053, 18.993], [3.374, 8.779, 19.02], [-3.321, 5.419, 19.013], [1.273, 4.632, 19.852], [-1.237, 9.593, 19.836], [-3.739, 14.594, 19.848], [-2.052, 2.953, 19.85], [-4.562, 7.93, 19.843], [-3.539, 10.045, 20.407], [2.291, 6.742, 20.444], [-0.228, 11.697, 20.443], [-6.857, 8.401, 20.432], [-1.037, 5.07, 20.442], [-4.606, 12.18, 20.809], [1.223, 8.87, 20.795], [-5.456, 5.524, 20.793], [0.408, 2.229, 20.81], [-2.111, 7.202, 20.779], [-5.456, 9.766, 21.809], [0.35, 6.465, 21.798], [-2.168, 11.416, 21.803], [3.676, 8.131, 21.807], [-2.999, 4.804, 21.763], [1.792, 3.592, 22.209], [-0.717, 8.588, 22.159], [-3.22, 13.546, 22.178], [-1.533, 1.94, 22.169], [-4.062, 6.916, 22.167], [-3.018, 9.003, 22.764], [2.799, 5.719, 22.753], [0.3, 10.7, 22.734], [-6.342, 7.357, 22.755], [-0.542, 4.068, 22.749], [-4.295, 11.522, 23.659], [1.553, 8.208, 23.582], [-0.974, 13.184, 23.576], [0.741, 1.585, 23.592], [-1.783, 6.567, 23.55], [-5.233, 9.367, 24.201], [0.474, 6.116, 24.224], [-1.932, 11.026, 24.187], [3.818, 7.769, 24.216], [-2.767, 4.414, 24.102], [1.551, 3.998, 24.58], [-0.824, 8.913, 24.611], [-3.407, 13.937, 24.572], [-1.716, 2.279, 24.56], [-4.209, 7.182, 24.623]]}}], "notes_on_the_results": {"notes": ["the search could add or remove atoms at the chemical potentials given, as if from a reservoir, and the interface energy includes what that gained; had the two crystals been their only source, with pure elements left over or the alloy's proportions shifted, the same cells would give 1.26 J/m², or less if those elements reacted in turn", "along (001) this ordered alloy is a stack of pure planes, and the search tried only three of each face's four endings, so which parent compound's layer meets the contact, and a surplus of up to a plane, may come from that limit or from only a slight preference"]}, "run_times": ["structure search with the learned potential PET-MAD (237 atoms): 781 s on 16 vCPUs (Intel Xeon).", "r²SCAN relaxation in our DFT code (237 atoms): 475 s on 60 vCPUs (Intel Xeon).", "r²SCAN single point in our DFT code (237 atoms): 922 s on 60 vCPUs (Intel Xeon)."]}